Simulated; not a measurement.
{"formula": "Cs3Ce2YS6", "space_group": "C2/m", "property": "relaxed structure and formation energy", "method": {"name": "r²SCAN+rVV10", "program": "dft", "known_error": "On compounds with a large volume per atom in our tests, it missed measured formation enthalpies by 0.06 eV per atom and volumes by 1.7% on average. Its competing phases and elements may have used any of our builds. Put on one zero, their energies agreed within 0.13 meV per atom in nine of ten, but about one magnetic run in fifty ended in another state."}, "notes": ["A learned potential took the relaxation's first steps, and DFT finished it. No distortion of lower symmetry was looked for, except any that an order of spins or orbitals brings, so the crystal may be unstable against one.", "The hull is built from a list of measured and predicted phases of these elements, in the same method. Most of those were relaxed by a learned potential and then loosely by DFT, which in a few left the potential's cell as it was.", "In our tests the cohesive energies of 22 transition metals missed by 0.4 eV per atom on average, and a compound carries its elements' errors in proportion.", "A label such as Cs1 counts that element's sites, in the structure's order.", "The formation energy is relative to bcc Cs, fcc Ce, hcp Y (ferromagnetic in r²SCAN+rVV10, unlike the real metal; the moments lower that metal by about 40 meV per Y atom) and orthorhombic S₈.", "Our list of phases has no other structure of this formula, so none was compared.", "r²SCAN leaves the 4f electron of trivalent Ce at the Fermi level, which can make an insulator a metal. A partly filled 4f shell has several states in r²SCAN, and a calculation can end in one that is up to 0.1 eV per atom above the lowest.", "Beside the open 4f shell of trivalent Ce, Eu or Yb, the gap in r²SCAN+rVV10 usually opens at the 4f levels, and was 4 to 8 times too narrow in our tests on five oxides.", "r²SCAN+rVV10 can choose the wrong magnetic order, or give one to a crystal that really has none.", "The moment on Ce is the spin alone, without the orbital moment, which opposes the spin and is usually larger."], "caution": "Some of these results are doubtful; see the notes after them.", "structure": {"cell": {"a": 7.261, "b": 12.575, "c": 8.383, "beta": 106.78}, "sites": [["Cs", "2a", 0, 0, 0], ["Cs", "4g", 0, 0.3317, 0], ["Ce", "4h", 0, 0.1665, 0.5], ["Y", "2d", 0, 0.5, 0.5], ["S", "4i", 0.2386, 0, 0.6867], ["S", "8j", 0.2238, 0.3381, 0.6858]], "relaxed_in": "r²SCAN+rVV10", "before_relaxation": {"source": "a calculated one from the Alexandria database", "space_group": "C2/m", "cell": {"a": 7.313, "b": 12.665, "c": 8.419, "beta": 106.83}, "sites": [["Cs", "2a", 0, 0, 0], ["Cs", "4g", 0, 0.333, 0], ["Ce", "4h", 0, 0.1666, 0.5], ["Y", "2d", 0, 0.5, 0.5], ["S", "4i", 0.2355, 0, 0.684], ["S", "8j", 0.2242, 0.3371, 0.6837]]}}, "values": {"formation_energy_eV_per_atom": -2.142, "energy_above_hull_meV_per_atom": 6, "cohesive_energy_eV_per_atom": 4.96, "band_gap_eV": 0.6, "gap_is_direct": false, "least_direct_gap_eV": 0.63, "density_g_per_cm3": 4.35, "volume_Å3_per_atom": 30.53, "magnetic_order": "ferromagnetic", "kind_of_order_is_decided_in_this_method": false, "net_moment_μB_per_formula_unit": 2.0, "dimensions_of_bonding": 3, "is_polar": false, "nearest_neighbours_Å": {"Y–S": 2.78, "Ce–S": 2.87, "Cs–S": 3.47}, "neighbours": {"Cs1": "6 S (4 at 3.47 and 2 at 3.54 Å)", "Cs2": "6 S (2 at 3.47, 2 at 3.48 and 2 at 3.53 Å)", "Ce": "6 S (4 at 2.87 and 2 at 2.88 Å) [CeS₆ octahedron, angles 83 to 95°]", "Y": "6 S (4 at 2.78 and 2 at 2.79 Å) [YS₆ octahedron, angles 86 to 94°]", "S1": "1 Y at 2.79 Å, 2 Ce at 2.88 Å and 3 Cs (2 at 3.48 and 1 at 3.54 Å)", "S2": "1 Y at 2.78 Å, 2 Ce at 2.87 Å and 3 Cs (2 at 3.47 and 1 at 3.53 Å)"}, "lowest_mixture_of_other_formulas": [{"formula": "CsCeS2", "space_group": "P6_3/mmc", "share_of_atoms": 0.667, "formation_energy_eV_per_atom": -2.132, "structure_is_by_analogy": true}, {"formula": "CsYS2", "space_group": "P6_3/mmc", "share_of_atoms": 0.333, "formation_energy_eV_per_atom": -2.181, "structure_is_by_analogy": true}], "energy_above_that_mixture_meV_per_atom": 6}, "notes_on_the_results": {"notes": ["The lowest orders that were compared lie within 1 meV per magnetic atom of each other, so in this method the crystal would order only below about 10 K, if at all, unless other pairs of spins couple more strongly.", "Through its 6 S, Ce shares edges with 3 Ce and 3 Y. Through its 6 S, Y shares edges with 6 Ce. That count leaves out Cs.", "The magnetic order is undecided, since the lowest states are too close to rank with confidence.", "The gap depends on the order: in r²SCAN+rVV10 and on the same k-points, another state, with opposed spins and no net moment, has a gap that is 0.09 eV wider.", "The band gap is indirect, from the zone-boundary point k = (0, 0, 0.5) to the zone-boundary point k = (0, 1, 0). Both edges of the gap belong to the majority spin. The least direct gap within one spin lies at the zone-boundary point k = (0, 1, 0). Here k is in the reciprocal axes of the conventional cell."]}, "run_times": {"relaxation_and_ground_state": ["The learned potential PET-MAD, first guess at the structure, which DFT may not use (12 atoms): 8 s on 4 vCPUs (AMD EPYC).", "r²SCAN+rVV10 single point (12 atoms, 30 k-points, spin-polarised): 2.1 min on 4 vCPUs (Intel Xeon).", "r²SCAN+rVV10 single point, 10 runs (spin-polarised): from 13 s (12 atoms, 48 k-points, light settings) to 81 s (12 atoms, 128 k-points) on 16 vCPUs, summing to 7.2 min.", "r²SCAN+rVV10 relaxation (12 atoms, 48 k-points, spin-polarised, 5 steps): 1.7 min on 16 vCPUs (Intel Xeon).", "r²SCAN+rVV10 single point (12 atoms, 48 k-points, light settings): 16 s on 4 vCPUs (Intel Xeon).", "r²SCAN+rVV10 single point, 7 runs (spin-polarised): from 11 s (12 atoms, 48 k-points, light settings) to 60 s (24 atoms, 32 k-points, light settings) on 16 vCPUs, summing to 3.6 min.", "r²SCAN+rVV10 single point with band energies, 3 runs (12 atoms, 100 k-points, spin-polarised): from 64 s (bands at 50 k-points) to 1.8 min (bands at 136 k-points) on 16 vCPUs (Intel Xeon), summing to 4.0 min.", "Together these used 4.6 vCPU-hours."]}}